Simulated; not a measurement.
{"formula": "SrAl2Sn2", "space_group": "I4/mmm", "property": "relaxed structure and formation energy", "method": {"name": "r²SCAN", "program": "dft", "known_error": "On alloys and other crystals with few anions or none in our tests, it missed measured formation enthalpies by 0.05 eV per atom and volumes by 1.5% on average. Its competing phases and elements may have used any of our builds. Put on one zero, their energies agreed within 0.13 meV per atom in nine of ten, but about one magnetic run in fifty ended in another state."}, "notes": ["A learned potential took the relaxation's first steps, and DFT finished it. No distortion of lower symmetry was looked for, except any that an order of spins or orbitals brings, so the crystal may be unstable against one.", "The values with spin–orbit coupling rest on a further run, with no atom moved. All the others leave it out.", "The hull is built from a list of measured and predicted phases of these elements, in the same method. Most of those were relaxed by a learned potential and then loosely by DFT, which in a few left the potential's cell as it was.", "The states at the Fermi level are averaged over about 0.1 eV.", "The formation energy is relative to fcc Sr (ferromagnetic in r²SCAN, unlike the real metal; the moments lower that metal by about 8 meV per Sr atom), fcc Al and grey Sn.", "r²SCAN puts grey tin, the reference for Sn, about 0.1 eV per atom too far below white tin, the metal (against the real difference in Mehl et al., arXiv:2010.07168). So a metal's formation energy can be about 0.1 eV too high for each Sn atom, as our fit to measured intermetallics also finds, with a wide scatter. That changes its energy above the hull only where elemental Sn is a competing phase."], "values": {"formation_energy_eV_per_atom": -0.243, "energy_above_hull_meV_per_atom": 119, "cohesive_energy_eV_per_atom": 3.34, "band_gap_eV": 0.0, "states_at_fermi_level_per_eV_per_atom": 0.21, "unenhanced_sommerfeld_coefficient_mJ_per_K2_per_mol_of_atoms": 0.5, "density_g_per_cm3": 4.68, "volume_Å3_per_atom": 26.92, "magnetic_order": "none", "formation_energy_with_spin_orbit_eV_per_atom": -0.244, "band_gap_with_spin_orbit_eV": 0.0, "states_at_fermi_level_with_spin_orbit_per_eV_per_atom": 0.23, "dimensions_of_bonding": 3, "is_polar": false, "nearest_neighbours_Å": {"Al–Sn": 2.79, "Sr–Sn": 3.57}, "neighbours": {"Sr": "8 Sn at 3.57 Å [cube]", "Al": "4 Sn at 2.79 Å and 4 Al at 3.10 Å", "Sn": "4 Al at 2.79 Å, 1 Sn at 3.55 Å and 4 Sr at 3.57 Å"}, "lowest_mixture_of_other_formulas": [{"formula": "SrSn2", "space_group": "P6_3mc", "share_of_atoms": 0.6, "formation_energy_eV_per_atom": -0.604, "structure_is_by_analogy": true}, {"formula": "Al", "share_of_atoms": 0.4}], "energy_above_that_mixture_meV_per_atom": 119}, "structure": {"cell": {"a": 4.385, "c": 13.998}, "sites": [["Sr", "2a", 0, 0, 0], ["Al", "4d", 0, 0.5, 0.25], ["Sn", "4e", 0, 0, 0.3731]], "relaxed_in": "r²SCAN", "before_relaxation": {"source": "a guess, made by putting other elements into a known structure and scaling its cell", "space_group": "I4/mmm", "cell": {"a": 4.392, "c": 14.12}, "sites": [["Sr", "2a", 0, 0, 0], ["Al", "4d", 0, 0.5, 0.25], ["Sn", "4e", 0, 0, 0.3624]]}}, "notes_on_the_results": {"notes": ["Another structure of this formula, one built by analogy with a form of SrAl₂Ge₂, in space group P-3m1, lies 73 meV per atom below the crystal. That structure has a formation energy of −0.317 eV per atom and 28.1 Å³ per atom, and is listed with 5 atoms in its primitive cell. On its own mesh of k-points, that structure's gap is zero in r²SCAN.", "No moments survive from a start with parallel spins.", "Its electrons could fill whole bands, but these overlap the next by at least 1.03 eV."]}, "run_times": {"relaxation_and_ground_state": ["The learned potential PET-MAD, first guess at the structure, which DFT may not use (5 atoms): 13 s on 4 vCPUs (AMD EPYC).", "r²SCAN single point, 4 runs (5 atoms): from 5 s (243 k-points, light settings) to 10 s (800 k-points) on 4 vCPUs (AMD EPYC), summing to 31 s.", "r²SCAN relaxation (5 atoms, 288 k-points, 8 steps): 28 s on 4 vCPUs (Intel Xeon).", "r²SCAN relaxation (5 atoms, 800 k-points, 5 steps): 10 s on 16 vCPUs (AMD EPYC).", "r²SCAN single point with band energies (5 atoms, 400 k-points, bands at 172 k-points): 12 s on 4 vCPUs (AMD EPYC).", "r²SCAN single point with density of states (5 atoms, 147 k-points, 1,176-point k-mesh for the density of states): 25 s on 4 vCPUs (Intel Xeon).", "r²SCAN+SOC single point with density of states (5 atoms, 147 k-points, 1,176-point k-mesh for the density of states): 15 s on 16 vCPUs (AMD EPYC).", "Together these used 14 vCPU-minutes."]}}